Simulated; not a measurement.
{"property": "hyperfine couplings of a paramagnetic defect, as ESR and ENDOR would see them", "host": "monoclinic HfO₂", "formula": "HfO2", "defect": "Zr on a site of Hf next to an interstitial N", "symbol": "Zr_Hf–N_i", "charge": 2, "spin_S": "1/2", "method": "Every coupling is calculated by DFT, and not measured, in the plane-wave PAW program VASP 6.6.1 (a patched build), with the tensors as in Szász, Hornos, Marsman and Gali (Phys. Rev. B 88, 075202). Each is under its method's name: the screened hybrid HSE06; DD-PBE0, an unscreened hybrid with a share of 1/ε∞ = 0.22 of exact exchange (with ε∞ from r²SCAN in our DFT code); the meta-GGA r²SCAN; or the GGA PBEsol. With less exact exchange a trapped carrier tends to spread further. The cell has 144 sites, on r²SCAN's lattice from our DFT code, with the Γ point alone, a cutoff of 400 eV and the PAW files Hf_sv, N, O and Zr_sv_GW. The starting structure and the spin came from an earlier search over sites, shapes and spins, in r²SCAN and HSE06 in our DFT code. HSE06 relaxed it at that spin, aiming at forces under 0.05 eV/Å. Each method was then made self-consistent at that one structure and spin, from HSE06's orbitals. The contact term includes VASP's perturbative term for the core's polarisation at N and O, which VASP finds with a GGA's potential in every method. It leaves out the frozen core's polarisation at Hf and Zr. No quadrupole coupling is given for Hf, as the field gradient there depends too much on the PAW file or on spin–orbit coupling. The calculation is scalar-relativistic, with no spin–orbit coupling, and so has no g shift and no orbital term. It has no vibrations either. Nuclear spins, moments and abundances are from EasySpin's table, after Stone (IAEA INDC(NDS)-0658 and 0650).", "lab_check": "For nuclei other than transition-metal guests' own, the method passed its check against 73 measured couplings of 45 centres: HSE06's median error in a coupling's size was 7%, with 65 within 30%. DD-PBE0's was 7%, r²SCAN's 10% and PBEsol's 19%. HSE06's median error in 16 measured quadrupole couplings' sizes was 8%, and 58 of 71 centres had the point group of their source's model. Signs weren't checked, and many of the measured values were read from abstracts or from others' tables. Another 8 measured centres have no finished calculation.", "known_error": "In tests in HSE06 on a few centres, the largest coupling of the atom with the most spin changed by up to 7% in a cell twice as large (5 centres, in SiC, AlN, Si₃N₄ and HfO₂), by up to 3% with a higher cutoff and finer grids (9 centres), and by under 1% when relaxed further (10). In the first two of those tests, weaker couplings changed by up to 11% and 6%. All of those were at the Γ point. For five more centres in smaller cells of InGaZnO₄, In₂O₃ and ZnO, three of them at a mean-value point, the higher cutoff and finer grids changed none by over 4%. In narrower gaps the spin reaches further, and the errors are larger: for Se⁺ in Si, in PBEsol, 512 sites on a mesh changed the nearest Si's coupling by about 20%, and a weaker one by over a factor of two. Each PAW file was tested on a few small radicals or free ions, against all-electron X2C in PySCF in the same functional, with the coupling's operator by our own code. Each isotope below has VASP's error in a for the worst test with s-like spin, and for the worst with pure p or d spin, whose a comes from polarisation alone, where there was such a test. Those errors are percentages of the all-electron HSE06 value, and a positive one lies on the side away from zero. With p or d spin, much of r²SCAN's and PBEsol's difference from HSE06 in a is this error in the core's treatment, so b and the atoms' spins compare the functionals more fairly. The field gradients weren't tested in that way. Quadrupole couplings of B, Zn, Ga, Ge and In may be somewhat off. Searching 61 defects again, with three times the random moves, found a lower state at 7 of their 183 stable charges (4%).", "definitions": "Couplings are for H = S·A·I, with the state's whole spin S, and include the sign of the isotope's magnetic moment. The isotropic part a is the contact term. The axial part b is half of the dipolar principal value of largest size, so an axial tensor has a + 2b along its axis and a − b across it. At g = 2, 28.0 MHz splits a line by 1 mT. Vzz is the electric field gradient's principal value of largest size, and η is |Vxx − Vyy|/|Vzz|. In the methods other than HSE06, b and Vzz are from the principal values whose axes lie nearest to HSE06's. An atom's spin is the net spin, in electrons, of all the space that is nearer to it than to any other atom, so a vacancy's is shared among its neighbours. The parts by angular momentum are those within its PAW sphere, which misses much of a diffuse orbital and can take in some of a neighbour's. Places are in Å from the defect's middle. They and the axes are in the Cartesian frame of the primitive cell below. A small v is a vacancy.", "notes": ["A small a of Zr is rough, and wasn't used in finding the point group. The couplings were calculated with VASP's fine grid doubled. "], "structure_in_HSE06": {"in_words": "One N lies between the sites, with 2 O at 1.35 to 1.36 Å, 1 Zr at 2.40 Å and 3 Hf at 2.59 to 2.93 Å. One Zr lies on a 7-fold site of Hf, with 7 O at 2.07 to 2.29 Å and 1 N at 2.40 Å. Those two atoms are 2.40 Å apart.", "atoms_as_element_x_y_z_spin": ["N 0.62 0.20 -1.01 0.68", "Zr -0.62 -0.20 1.01 -0.01", "O 0.94 -0.67 -1.99 0.14", "O 1.26 1.37 -1.26 0.11", "O 1.06 0.95 1.38 0.01", "O 0.44 -1.87 0.41 0.01", "O 0.08 -0.84 2.93 0.00", "O -1.41 1.35 -0.35 0.02", "O -2.24 -1.32 2.02 0.00", "O -1.81 -1.25 -0.60 0.00", "O -1.77 1.34 2.26 0.00", "Hf 2.97 0.20 -2.10 0.00", "O -0.88 1.35 -2.97 0.00", "Hf -0.32 -2.51 -1.49 0.00", "Hf -0.38 2.89 -1.58 0.01"]}, "spin_on_all_atoms_by_element": {"HSE06": {"Hf": 0.02, "N": 0.68, "O": 0.31, "Zr": -0.01}, "DD-PBE0": {"Hf": 0.02, "N": 0.67, "O": 0.32, "Zr": -0.01}, "r²SCAN": {"Hf": 0.02, "N": 0.66, "O": 0.32, "Zr": -0.01}, "PBEsol": {"Hf": 0.04, "N": 0.61, "O": 0.36, "Zr": -0.01}}, "isotopes": {"¹⁴N": {"I": "1", "γ/2π_MHz/T": 3.078, "Q_barn": 0.02044, "natural_abundance_percent": 99.632, "tests_on_radicals": {"with s-like spin": {"all_electron_a_in_HSE06_MHz": 127, "VASP's_error_percent": {"HSE06": 2, "r²SCAN": 13, "PBEsol": 5}}, "with pure p spin": {"all_electron_a_in_HSE06_MHz": 26.2, "VASP's_error_percent": {"HSE06": 6, "r²SCAN": 67, "PBEsol": 22}}, "VASP's_error_in_b_in_HSE06_percent": 3}}, "⁹¹Zr": {"I": "5/2", "γ/2π_MHz/T": -3.975, "Q_barn": -0.176, "natural_abundance_percent": 11.22, "tests_on_radicals": {"with pure d spin": {"all_electron_a_in_HSE06_MHz": 241, "VASP's_error_percent": {"HSE06": 16, "r²SCAN": 58}}, "with s-like spin": {"all_electron_a_in_HSE06_MHz": -255, "VASP's_error_percent": {"HSE06": -12, "r²SCAN": -9, "PBEsol": -10}}, "VASP's_error_in_b_in_HSE06_percent": 0}}, "¹⁷O": {"I": "5/2", "γ/2π_MHz/T": -5.774, "Q_barn": -0.0256, "natural_abundance_percent": 0.038, "tests_on_radicals": {"with s-like spin": {"all_electron_a_in_HSE06_MHz": -275, "VASP's_error_percent": {"HSE06": 3, "r²SCAN": 15, "PBEsol": 6}}, "with pure p spin": {"all_electron_a_in_HSE06_MHz": -58.8, "VASP's_error_percent": {"HSE06": 5, "r²SCAN": 69, "PBEsol": 19}}, "VASP's_error_in_b_in_HSE06_percent": 2}}, "¹⁷⁷Hf": {"I": "7/2", "γ/2π_MHz/T": 1.728, "Q_barn": 3.37, "natural_abundance_percent": 18.6, "tests_on_radicals": {"with pure d spin": "none", "with s-like spin": {"all_electron_a_in_HSE06_MHz": 511, "VASP's_error_percent": {"HSE06": 10, "r²SCAN": 10, "PBEsol": 12}}, "VASP's_error_in_b_in_HSE06_percent": -7}}}, "about_the_shells": "No symmetry was imposed on the runs. The approximate point group has those of the crystal's operations that keep the nearby atoms within 0.07 Å (0.2 Å in a flexible network, if its bonds match), and the main spins and their couplings within 15%, in HSE06 or on a mesh if one was run. Spins and tensors are averaged over it, since the supercell and its k-point often have less symmetry than the defect. Where they split like nuclei by more than that, the group found is too low. A shell is the nuclei of one element that lie about as far from the defect's middle and whose principal values match within about 5% of the largest, by symmetry or by chance. Its values are their mean, and its place, neighbours and axis are those of one of them. Only the defect's own atoms, those with the most spin and the most strongly coupled are given, and none that lies nearly as close to the defect's image in the next cell. The values are for one frozen structure, whose spin can be gathered on fewer atoms than ESR finds. A real centre that hops or tunnels between like distortions shows their average, and one on another of the host's sites may differ.", "approximate_point_group": "C1", "shells": [{"nucleus": "¹⁴N", "count": 1, "role": "the defect's own and the one with the most spin in HSE06", "place_Å": "0.62 0.20 -1.01", "neighbours": "2 O at 1.35 to 1.36 Å, 1 Zr at 2.40 Å and 3 Hf at 2.59 to 2.93 Å", "spin_on_each_atom": {"HSE06": 0.677, "DD-PBE0": 0.67, "r²SCAN": 0.66, "PBEsol": 0.607}, "spin_in_its_sphere_in_HSE06": {"s": 0.024, "p": 0.503}, "isotropic_a_MHz": {"HSE06": 45.0, "DD-PBE0": 42.5, "r²SCAN": 62.3, "PBEsol": 26.4}, "core's_part_of_a_in_HSE06_MHz": -42.2, "axial_b_MHz": {"HSE06": 42.7, "DD-PBE0": 42.4, "r²SCAN": 42.9, "PBEsol": 37.6}, "principal_values_in_HSE06_MHz": [131, 3.18, 1.39], "axis_of_b_in_HSE06": "0.79 -0.32 0.52", "quadrupole_coupling_eQVzz/h_MHz": {"HSE06": 5.16, "DD-PBE0": 5.16, "r²SCAN": 5.17, "PBEsol": 5.04}, "η_in_HSE06": 0.39}, {"nucleus": "⁹¹Zr", "count": 1, "role": "the defect's own", "place_Å": "-0.62 -0.20 1.01", "from_the_nearest_atom_with_the_most_spin_Å": 2.4, "neighbours": "7 O at 2.07 to 2.29 Å and 1 N at 2.40 Å", "spin_on_each_atom": {"HSE06": -0.008, "DD-PBE0": -0.008, "r²SCAN": -0.008, "PBEsol": -0.006}, "spin_in_its_sphere_in_HSE06": {"s": -0.001, "p": -0.001, "d": -0.005}, "isotropic_a_MHz": {"HSE06": 5.72, "DD-PBE0": 5.47, "r²SCAN": 6.19, "PBEsol": 4.57}, "axial_b_MHz": {"HSE06": 0.56, "DD-PBE0": 0.54, "r²SCAN": 0.67, "PBEsol": 0.41}, "principal_values_in_HSE06_MHz": [6.83, 5.3, 5.01], "axis_of_b_in_HSE06": "-0.54 -0.13 0.83", "quadrupole_coupling_eQVzz/h_MHz": {"HSE06": -18.2, "DD-PBE0": -18.1, "r²SCAN": -17.7, "PBEsol": -17.0}, "η_in_HSE06": 0.22}, {"nucleus": "¹⁷O", "count": 1, "place_Å": "0.94 -0.67 -1.99", "from_the_nearest_atom_with_the_most_spin_Å": 1.35, "neighbours": "1 N at 1.35 Å and 3 Hf at 2.21 to 2.43 Å", "spin_on_each_atom": {"HSE06": 0.138, "DD-PBE0": 0.139, "r²SCAN": 0.139, "PBEsol": 0.149}, "spin_in_its_sphere_in_HSE06": {"s": 0.002, "p": 0.103}, "isotropic_a_MHz": {"HSE06": -17.2, "DD-PBE0": -16.0, "r²SCAN": -25.6, "PBEsol": -7.49}, "core's_part_of_a_in_HSE06_MHz": 19.6, "axial_b_MHz": {"HSE06": -26.4, "DD-PBE0": -26.5, "r²SCAN": -26.0, "PBEsol": -26.3}, "principal_values_in_HSE06_MHz": [-70.0, 10.5, 8.07], "axis_of_b_in_HSE06": "0.81 -0.29 0.51", "quadrupole_coupling_eQVzz/h_MHz": {"HSE06": -11.5, "DD-PBE0": -11.4, "r²SCAN": -11.4, "PBEsol": -10.6}, "η_in_HSE06": 0.19}, {"nucleus": "¹⁷O", "count": 1, "place_Å": "1.26 1.37 -1.26", "from_the_nearest_atom_with_the_most_spin_Å": 1.36, "neighbours": "1 N at 1.36 Å and 3 Hf at 2.24 to 2.43 Å", "spin_on_each_atom": {"HSE06": 0.113, "DD-PBE0": 0.114, "r²SCAN": 0.115, "PBEsol": 0.124}, "spin_in_its_sphere_in_HSE06": {"s": 0.002, "p": 0.082}, "isotropic_a_MHz": {"HSE06": -14.4, "DD-PBE0": -13.5, "r²SCAN": -22.2, "PBEsol": -6.5}, "core's_part_of_a_in_HSE06_MHz": 15.7, "axial_b_MHz": {"HSE06": -22.0, "DD-PBE0": -22.1, "r²SCAN": -21.8, "PBEsol": -22.1}, "principal_values_in_HSE06_MHz": [-58.4, 8.86, 6.39], "axis_of_b_in_HSE06": "0.75 -0.34 0.56", "quadrupole_coupling_eQVzz/h_MHz": {"HSE06": -11.9, "DD-PBE0": -11.9, "r²SCAN": -11.9, "PBEsol": -11.0}, "η_in_HSE06": 0.39}, {"nucleus": "¹⁷⁷Hf", "count": 1, "place_Å": "-0.38 2.89 -1.58", "from_the_nearest_atom_with_the_most_spin_Å": 2.93, "neighbours": "7 O at 2.03 to 2.26 Å and 1 N at 2.93 Å", "spin_on_each_atom": {"HSE06": 0.007, "DD-PBE0": 0.007, "r²SCAN": 0.008, "PBEsol": 0.01}, "spin_in_its_sphere_in_HSE06": {"s": 0.001, "p": 0.001, "d": 0.004}, "isotropic_a_MHz": {"HSE06": 20.8, "DD-PBE0": 21.3, "r²SCAN": 22.5, "PBEsol": 26.2}, "axial_b_MHz": {"HSE06": 1.64, "DD-PBE0": 1.68, "r²SCAN": 1.64, "PBEsol": 2.03}, "principal_values_in_HSE06_MHz": [24.1, 19.3, 19.0], "axis_of_b_in_HSE06": "0.78 -0.63 0.02"}, {"nucleus": "¹⁷O", "count": 1, "place_Å": "-1.41 1.35 -0.35", "from_the_nearest_atom_with_the_most_spin_Å": 2.42, "neighbours": "3 Hf at 2.08 to 2.26 Å and 1 Zr at 2.20 Å", "spin_on_each_atom": {"HSE06": 0.019, "DD-PBE0": 0.02, "r²SCAN": 0.021, "PBEsol": 0.024}, "spin_in_its_sphere_in_HSE06": {"s": 0.002, "p": 0.016}, "isotropic_a_MHz": {"HSE06": -12.7, "DD-PBE0": -12.6, "r²SCAN": -13.5, "PBEsol": -12.6}, "core's_part_of_a_in_HSE06_MHz": 2.49, "axial_b_MHz": {"HSE06": -3.54, "DD-PBE0": -3.58, "r²SCAN": -3.83, "PBEsol": -4.01}, "principal_values_in_HSE06_MHz": [-19.8, -9.17, -9.16], "axis_of_b_in_HSE06": "0.79 -0.48 -0.40", "quadrupole_coupling_eQVzz/h_MHz": {"HSE06": -1.15, "DD-PBE0": -1.14, "r²SCAN": -1.12, "PBEsol": -1.06}, "η_in_HSE06": 0.42}, {"nucleus": "¹⁷⁷Hf", "count": 1, "place_Å": "2.97 0.20 -2.10", "from_the_nearest_atom_with_the_most_spin_Å": 2.59, "neighbours": "7 O at 2.02 to 2.24 Å and 1 N at 2.59 Å", "spin_on_each_atom": {"HSE06": 0.001, "DD-PBE0": 0.001, "r²SCAN": 0.001, "PBEsol": 0.004}, "spin_in_its_sphere_in_HSE06": {"d": -0.001}, "isotropic_a_MHz": {"HSE06": 11.3, "DD-PBE0": 11.8, "r²SCAN": 12.0, "PBEsol": 15.6}, "axial_b_MHz": {"HSE06": 0.84, "DD-PBE0": 0.85, "r²SCAN": 0.83, "PBEsol": 1.0}, "principal_values_in_HSE06_MHz": [13.0, 10.8, 10.1], "axis_of_b_in_HSE06": "0.94 0.02 0.33"}, {"nucleus": "¹⁷⁷Hf", "count": 1, "place_Å": "0.18 -0.14 -4.24", "from_the_nearest_atom_with_the_most_spin_Å": 3.28, "neighbours": "7 O at 2.03 to 2.43 Å", "spin_on_each_atom": {"HSE06": 0.007, "DD-PBE0": 0.007, "r²SCAN": 0.008, "PBEsol": 0.01}, "spin_in_its_sphere_in_HSE06": {"p": 0.001, "d": 0.005}, "isotropic_a_MHz": {"HSE06": 10.1, "DD-PBE0": 10.4, "r²SCAN": 11.2, "PBEsol": 13.3}, "axial_b_MHz": {"HSE06": 1.19, "DD-PBE0": 1.22, "r²SCAN": 1.22, "PBEsol": 1.46}, "principal_values_in_HSE06_MHz": [12.5, 9.01, 8.87], "axis_of_b_in_HSE06": "0.41 -0.20 0.89"}], "agreement_between_methods": {"about": "Each is against HSE06. The overlap is 1 − Σ|s − s′|/Σ(|s| + |s′|) over all atoms, and is 1 where their spins are the same. The counts and the mean are over the shells above that have a principal value of 5 MHz or more in HSE06, and the mean is of the changes' sizes, in the principal value whose axis lies nearest to that of HSE06's largest. DD-PBE0 has nearly HSE06's share of exact exchange in this host, so their agreement is little test.", "DD-PBE0": {"overlap_of_the_atoms'_spins": 0.99, "shells_with_the_same_sign_of_a": "8 of 8", "same_strongest_shell": true, "mean_change_in_the_largest_principal_value_percent": 2}, "r²SCAN": {"overlap_of_the_atoms'_spins": 0.98, "shells_with_the_same_sign_of_a": "8 of 8", "same_strongest_shell": true, "mean_change_in_the_largest_principal_value_percent": 9}, "PBEsol": {"overlap_of_the_atoms'_spins": 0.93, "shells_with_the_same_sign_of_a": "8 of 8", "same_strongest_shell": true, "mean_change_in_the_largest_principal_value_percent": 21}}, "host_crystal": {"space_group": "P2_1/c", "primitive_cell_Å": ["5.1136 0.0000 -0.0068", "0.0000 5.1816 0.0000", "-0.8647 0.0000 5.2237"], "supercell_matrix": [[-1, 2, -1], [1, 2, 1], [2, -1, -1]], "nearest_image_Å": 12.4}, "run_times": ["a rough start in PBEsol or PBEsol+U, an HSE06 relaxation, and the couplings in HSE06 and then in the three other methods, in VASP (145 atoms): 11,587 s on 16 vCPUs (AMD EPYC)."]}